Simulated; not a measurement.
{"formula": "ScNi3Zn9", "space_group": "C2/m", "property": "orbital make-up of the electronic states", "method": {"name": "r²SCAN, with Löwdin's projections of the states", "program": "our DFT code", "known_error": "In our tests on 61 crystals, our DFT code and VASP agreed within 0.05 eV on a centre and 1 point on a share nine times in ten, but another choice of orbitals often changes a share by 10 to 60% of itself, and typically moves a centre by 0.1 eV, or by 0.3 for an early metal's d and 0.7 for a metal's p."}, "notes": ["Our DFT code projects the states on free atoms' orbitals, made orthogonal by Löwdin's method, and our own script averages over energy, so counts and shares are approximate.", "A shell's centre is the mean energy of the middle 80% of its filled states, over all its element's atoms, and its marks are the means around their 10% and 90% points. Its count includes its share of the bonds, so a formally empty shell has one too.", "In our tests against measurement (in arXiv:1505.05245 and arXiv:2007.11150), r²SCAN put the d states of Zn and Cd 1.6 to 3.2 eV too high.", "Energies are from the Fermi level, and states are counted down to −12 eV, or −17 for Sc 3d and Zn 3d. A shell may have gaps between its marks, so its centre is a mean and needn't be a level. Weight in a distant band can pull a mark far out, and the centre too.", "Densities of states are of both spins, and are converged to about 5%, except beside narrow peaks and in dips. Those at the Fermi level are averaged over about 0.1 eV, so beside a steep edge they take in its tail.", "The d shell of Sc is wide enough to take in part of the neighbours' states, so its weight in the filled states and at the Fermi level can be too high."], "caution": "Some of these results are doubtful; see the notes after them.", "structure": {"cell": {"a": 4.942, "b": 11.978, "c": 6.446, "beta": 111.7}, "sites": [["Sc", "2a", 0, 0, 0], ["Ni", "2c", 0, 0, 0.5], ["Ni", "4e", 0.25, 0.25, 0], ["Zn", "2d", 0, 0.5, 0.5], ["Zn", "8j", 0.1102, 0.3899, 0.2133], ["Zn", "8j", 0.1535, 0.1739, 0.3351]], "relaxed_in": "r²SCAN", "starting_structure": "a calculated one from the Alexandria database"}, "values": {"filled_shells": {"Sc 3d": {"electrons_per_atom": 2.2, "centre_eV": -1.89, "lower_mark_eV": -6.0, "upper_mark_eV": -0.2}, "Ni 3d": {"electrons_per_atom": 9.0, "centre_eV": -1.89, "lower_mark_eV": -3.3, "upper_mark_eV": -0.8}, "Zn 3d": {"electrons_per_atom": 10.0, "centre_eV": -7.54, "lower_mark_eV": -8.2, "upper_mark_eV": -7.0}}, "states_at_the_fermi_level_per_eV_per_atom": 0.38, "mean_states_per_eV_per_atom_in_ranges_from_the_fermi_level": {"−1.5 to 0 eV": 0.67, "−0.3 to 0 eV": 0.44, "0 to 0.3 eV": 0.41, "0 to 1.5 eV": 0.37}, "shares_at_the_fermi_level_percent": {"Ni 3d": 26, "Sc 3d": 25, "Zn 3d": 2, "the rest": 47}, "states_at_the_fermi_level_per_eV_per_atom_of_its_element": {"Sc 3d": 1.26, "Ni 3d": 0.43, "Zn 3d": 0.009}}, "ground_state": {"method": "r²SCAN", "program": "our DFT code", "energy_above_hull_meV_per_atom": 1, "magnetic_order": "none"}, "notes_on_the_results": {"notes": ["Within 1.5 eV of the Fermi level the density of states, per eV and atom and averaged over about 0.1 eV, is highest (1.29) at the lower end of that range. Within 1.5 eV of the Fermi level it is lowest (0.27) at +1.15 eV.", "The rest of the states lies in shells that aren't named, such as most elements' outer s, or in no orbital, as between the atoms. At the Fermi level it is so large that the named shells are a poor description. Most metals' empty p shells aren't projected on, so their neighbours' counts and shares take in part of that weight."]}, "run_times": {"this_property": ["Our DFT code, r²SCAN single point with density of states (13 atoms, 384 k-points, 2,475-point k-mesh for the density of states): 67 s on 16 vCPUs (AMD EPYC)."]}}